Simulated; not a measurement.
{"formula": "MgV2O4", "space_group": "I4_1/a", "property": "electronic permittivity and Born charges", "method": {"name": "HSE06 perturbation theory, with the ions held, on the structure from r²SCAN+U (U = 1 eV on V), in its magnetic order and averaged over that order's domains", "program": "dft", "known_error": "In our tests of HSE06 on 15 magnetic insulators, beside four in which it gave no value or didn't finish, the electronic permittivity was typically 6% from the measured one, and no crystal's mean error was much over 10%, except in two compounds of Eu, whose values were 20 and 51% too high."}, "notes": ["The indices and the reflectance, at normal incidence, hold well below the gap and above the vibrations, and the polarisability is by Clausius and Mossotti's relation. A single permittivity is a mean over directions, and the single index and the reflectance follow from the mean electronic permittivity. The principal indices are listed lowest first, and the birefringence is their spread.", "Tensors have x along a and y in the plane of a and b, and a Born tensor is that of the atom at its site's listed position, with a row for each direction of the field.", "The structure's stability wasn't tested in HSE06.", "The remaining notes are on the crystal's structure and ground state.", "In our tests on oxides, the gap in r²SCAN with a U missed measured ones by 0.5 eV on average, and was about as often too wide as too narrow.", "r²SCAN+U can choose the wrong magnetic order, or give one to a crystal that really has none.", "With a U, an order of the d orbitals can distort a crystal far more than it really does."], "caution": "Some of these results are doubtful; see the notes after them.", "values": {"electronic_permittivity": 4.16, "refractive_index": 2.04, "principal_refractive_indices": [2.019, 2.019, 2.078], "birefringence": 0.059, "reflectance_below_the_gap": 0.117, "electronic_polarisability_Å3_per_formula_unit": 9.16, "electronic_permittivity_tensor": [[4.08, 0, 0], [0, 4.08, 0], [0, 0, 4.32]], "born_charges_e": [{"site": "Mg", "mean": 2.22, "tensor": [[2.2, 0.02, 0], [-0.02, 2.2, 0], [0, 0, 2.26]]}, {"site": "V", "mean": 3.14, "tensor": [[2.42, -0.48, -0.15], [-0.61, 3.62, 1.07], [-0.38, 1.0, 3.38]]}, {"site": "O", "mean": -2.12, "tensor": [[-2.19, -0.1, -0.13], [-0.02, -1.93, -0.27], [0.1, -0.25, -2.25]]}]}, "structure": {"origin_choice": 2, "cell": {"a": 5.991, "c": 8.342}, "sites": [["Mg", "4a", 0, 0.25, 0.125], ["V", "8d", 0, 0, 0.5], ["O", "16f", 0.0083, 0.0189, 0.7396]], "relaxed_in": "r²SCAN+U (U = 1 eV on V)", "starting_structure": "a measured one from the Crystallography Open Database"}, "ground_state": {"method": "r²SCAN+U", "program": "dft", "energy_above_hull_meV_per_atom": 0, "magnetic_order": "antiferromagnetic"}, "notes_on_the_results": {"notes": ["Where the gap without exact exchange is narrow or closed, as it is here, HSE06's electronic permittivity can be far off.", "The remaining notes are on the crystal's structure and ground state.", "The crystal's relaxation began in space group Fd-3m with 14 atoms in the primitive cell, and didn't keep that symmetry."]}, "run_times": {"this_property": ["HSE06 single point (28 atoms, 3×3×3 k-mesh, spin-polarised): 6.8 min on 16 vCPUs (AMD EPYC).", "HSE06 DFPT permittivity and Born charges with their ground state (28 atoms, 3×3×3 k-mesh, spin-polarised): 83 min on 16 vCPUs (AMD EPYC).", "Together these used 24 vCPU-hours."]}}